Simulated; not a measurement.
{"formula": "MgTa2O6", "space_group": "P321", "property": "Seebeck coefficient against doping and temperature", "of": {"carriers": "holes"}, "method": {"name": "Boltzmann equation at a constant relaxation time, on HSE06's bands with spin–orbit coupling, as our own script fitted them to its levels and r²SCAN's", "program": "The DFT code and BoltzTraP2 26.3.1", "known_error": "In our only tests with gaps over 1 eV in r²SCAN, on three oxides and TiCoSb, whose gaps reach 2.2 eV, it fell short of all 14 measured coefficients, typically by a third."}, "notes": ["BoltzTraP2 interpolated the bands from 70 k-points that symmetry leaves distinct, and misses further points near the edges by about 5 meV.", "Each mass is that of one parabolic band with as many holes and the same conductivity or Seebeck coefficient.", "The values without an axis are for grains of all orientations side by side.", "While one sign of carrier conducts, the coefficient depends on how the relaxation time changes with energy, and not on its length. The second set of values has scattering in proportion to the density of states, which in doped crystals missed measurements by more, nearly always falling short, and sometimes had the wrong sign.", "Doping only moves the Fermi level in the static crystal's bands, which is crude at 10²¹ per cm³. Phonon drag and polarons are left out, and whether the crystal can be so doped or so heated isn't calculated.", "The remaining notes are on the crystal's structure and ground state.", "In a wide-gap oxide of Ti, V, Nb, Ta, Mo or W, the gap in r²SCAN is typically 0 to 15% below the measured edge of absorption, by our tests."], "caution": "Some of these results are doubtful; see the notes after them.", "structure": {"cell": {"a": 8.681, "c": 4.549}, "sites": [["Mg", "1a", 0, 0, 0], ["Mg", "2d", "1/3", "2/3", 0.4937], ["Ta", "3e", 0.636, 0, 0], ["Ta", "3f", 0.301, 0, 0.5], ["O", "6g", 0.1017, 0.5414, 0.7379], ["O", "6g", 0.1095, 0.8793, 0.7647], ["O", "6g", 0.2109, 0.779, 0.2584]], "relaxed_in": "r²SCAN", "starting_structure": "a calculated one from the Alexandria database"}, "values": {"net_doping_per_cm3": [1e+18, 1e+19, 1e+20, 1e+21], "seebeck_coefficient_microvolt_per_K": {"300 K": [770, 572, 377, 192], "600 K": [832, 633, 435, 236], "900 K": [859, 661, 462, 263]}, "seebeck_coefficient_with_scattering_by_density_of_states_microvolt_per_K": {"300 K": [628, 431, 241, 108], "600 K": [766, 568, 371, 186], "900 K": [820, 621, 423, 229]}, "seebeck_coefficient_by_axis_microvolt_per_K": {"a": {"300 K": [694, 496, 304, 135], "600 K": [811, 612, 415, 226], "900 K": [871, 673, 475, 281]}, "c": {"300 K": [801, 602, 404, 207], "600 K": [836, 638, 439, 238], "900 K": [856, 658, 459, 259]}}, "conductivity_over_relaxation_time_1e18_per_ohm_m_s": {"300 K": [0.0076, 0.076, 0.75, 7.0], "600 K": [0.0054, 0.054, 0.54, 5.1], "900 K": [0.004, 0.04, 0.4, 3.8]}, "conductivity_over_relaxation_time_by_axis_1e18_per_ohm_m_s": {"a": {"300 K": [0.0033, 0.032, 0.3, 2.1], "600 K": [0.0015, 0.015, 0.15, 1.3], "900 K": [0.0011, 0.011, 0.11, 1.0]}, "c": {"300 K": [0.016, 0.16, 1.6, 17], "600 K": [0.013, 0.13, 1.3, 13], "900 K": [0.0097, 0.097, 0.97, 9.3]}}, "fermi_level_below_the_valence_band_top_eV": {"300 K": [-0.15, -0.09, -0.03, 0.04], "600 K": [-0.38, -0.26, -0.14, -0.02], "900 K": [-0.63, -0.45, -0.27, -0.09]}, "conductivity_mass_in_electron_masses": {"300 K": [3.7, 3.7, 3.8, 4.1], "600 K": [5.2, 5.2, 5.2, 5.5], "900 K": [7.1, 7.1, 7.1, 7.4]}, "seebeck_mass_in_electron_masses": {"300 K": [8.5, 8.6, 8.7, 9.0], "600 K": [6.8, 6.9, 6.8, 6.5], "900 K": [5.7, 5.7, 5.6, 5.4]}, "highest_power_factor_over_relaxation_time_1e10_W_per_m_K2_s": {"300 K": 26, "600 K": 29, "900 K": 26}, "doping_at_that_power_factor_per_cm3": {"300 K": 1e+21, "600 K": 1e+21, "900 K": 1e+21}, "seebeck_coefficient_at_that_power_factor_microvolt_per_K": {"300 K": 192, "600 K": 236, "900 K": 263}, "gap_of_these_bands_eV": 5.1}, "ground_state": {"method": "r²SCAN", "program": "dft", "energy_above_hull_meV_per_atom": 20, "magnetic_order": "none"}, "notes_on_the_results": {"notes": ["The bands are r²SCAN's, corrected by a fit to HSE06's own levels at 36 k-points. Near the edges the fit misses a point that is left out of it by about 3 meV, on average.", "The bands have a gap of 5.10 eV, against a gap of 4.04 eV in r²SCAN with spin–orbit coupling.", "Within 0.3 eV of their top, the valence bands have maxima at A (one valley), at Γ (one valley, 0.04 eV lower), at M (one valley, 0.07 eV lower), at K (2 valleys, 0.08 eV lower) and further off at other points. Valleys with a barrier of under 15 meV between them count as one.", "The highest power factor is sought among the dopings of 10¹⁷ to 10²¹ per cm³ that give the coefficient the carriers' own sign, and leave the Fermi level within 0.5 eV of the gap. At 300, 600 and 900 K it is still rising at one of those limits.", "The remaining notes are on the crystal's structure and ground state.", "The crystal lies 20 meV per atom above another structure of this formula, one built by analogy with a form of CdTa₂O₆, in space group Pbcn.", "Another structure of this formula, a measured one (COD 2002433) in space group P4_2/mnm, lies 14 meV per atom below the crystal."]}, "run_times": {"this_property": ["r²SCAN+SOC single point with band energies, 5 runs (27 atoms, 36 k-points): from 15 s (bands at 2 k-points) to 49 s (bands at 37 k-points) on 16 vCPUs (Intel Xeon), summing to 2.6 min.", "Gaussian-process model of a hybrid's correction to the bands, 3 runs: 1 to 2 s each on 4 vCPUs (Intel Xeon), summing to 4 s.", "HSE06+SOC single point with band energies, 5 runs (27 atoms, 16 k-points, bands at 6 k-points, light settings): 3.3 to 6.5 min each on 32 vCPUs (Intel Xeon), summing to 24 min.", "BoltzTraP2, band interpolation and Boltzmann transport (27 atoms, 48 bands, 70 irreducible k-points): 11 s on 4 vCPUs (Intel Xeon).", "BoltzTraP2, band interpolation and search for valleys (27 atoms, 48 bands, 70 irreducible k-points): 2 s on 4 vCPUs (Intel Xeon).", "Together these used 14 vCPU-hours."]}}